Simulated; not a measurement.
{"step": "SiHCl2* → SiHCl* + Cl*", "face": "δ-Ni₂Si(100)", "about": "Part of a network of reactions for the thermal atomic layer deposition of Ni2Si on itself. The slab was cut from the crystal at rev-vdW-DF2's lattice (a = 5.016, b = 3.715, c = 7.040 Å), and is 6.9 Å thick, with its lowest 44% of atoms held and Ni outermost. In rev-vdW-DF2 it had the lowest surface energy, by only 1 to 3%, of 57 endings of 9 low-index faces that aren't polar, each in its smallest cell, at chemical potentials midway between those of the film's equilibria with its two neighbouring solids. In rev-vdW-DF2's tests of this slab with Cl, CO and an adatom, a finer k-mesh than the energies' moved an energy of adsorption by up to 0.007 eV (0.5%), a wider cell (where the site was the same) by 0.009 eV (0.7%), and more held layers by 0.07 eV (5.0%), where the percentages are of those energies' mean size. The film is taken to be this form of the crystal, though it may grow in another, or be amorphous.", "method": "Plane-wave PAW DFT in our DFT code. rev-vdW-DF2 made the structures and vibrations, from starts that learned potentials proposed, and r²SCAN+rVV10, optB88-vdW and RPBE are single points on those structures. optB88-vdW is close kin to rev-vdW-DF2, so their agreement shows little, and RPBE has no dispersion, so it binds large fragments too weakly. A star marks what is adsorbed. Each fragment is alone in its cell on a clean face, where a film that grows is crowded and rough. Energies are electronic, with no zero-point energy unless they say so. The slab is Ni48Si24, with its lowest 32 atoms held, in a cell of 1.05 nm² by 22.5 Å, with a dipole correction. Its k-mesh is 2×2 shifted for structures and 3×3 for energies, which are extrapolated from a Gaussian smearing of 0.2 eV. Each energy had a search for lower electronic states. rev-vdW-DF2's also tested for a magnet, and the other methods have spin only where it found one. Wavenumbers are with the slab held still, so by the reduced mass the stretch of a bond to one of its atoms is too low, by up to about half where that atom is much the lighter. Reactants and products are each at their lowest found, and apart, from runs that aren't among those timed here. Atoms count as bonded within 1.22 times the sum of their covalent radii plus 0.1 Å, and hollows of different stacking aren't told apart.", "search": "The learned potential PET-MAD began 18 scans and 40 guesses with the bonds half made, and refined the lowest, which it also tried at 24 other places. Another learned potential climbed from 32 copies of the lowest tops. DFT tried 2 of the lowest paths, and a lower one may exist. Moves between sites and conformers are taken to be faster than the step. One calculator jumped between all these structures, which is the likely cause of any warning on its trajectory's energy.", "known_errors": ["Against 15 barriers of small molecules on Ru, Rh, Ir and NiAl, derived from measurements (three are those of functionals that match molecular beams, one of them RPBE), the mean absolute error was 0.41 eV (46% of the mean size) in rev-vdW-DF2, 0.50 (55%) in r²SCAN+rVV10, 0.35 (39%) in optB88-vdW and 0.16 (18%) in RPBE. On average rev-vdW-DF2 put the 7 from the gas 0.56 eV (77%) too low, the 5 splittings on the surface 0.29 eV (31%) too low and the 3 recombinations 0.28 eV (22%) too high. In rev-vdW-DF2, 29 differences between them of over 0.2 eV (0.87 on average) were 58% off, and 86% had the right sign. So rev-vdW-DF2 missed our pass mark (0.2 eV and 25%, with differences under 50% off and 85% right in sign). RPBE met it. Trends between faces are barely tested. No measured case had a halogen, a precursor or a large ligand, or was on Mo or a silicide.", "A random 162 steps were searched again on PET-MAD alone, about three times as hard and from another seed. In rev-vdW-DF2 its top was over 0.1 eV lower (about 14% of a typical barrier) in 24, and that much higher in 11. Only 10 of the lower ones were converged saddles that lead to the products, and those were at most 0.5 eV lower.", "As a test of the program alone, VASP made r²SCAN+rVV10 single points on the same structures for 1099 steps of smaller fragments without spin. Its barriers differed from our DFT code's by a mean 0.004 eV (0.6% of their mean size), and by at most 0.03."], "outcome": "The top is a saddle that was converged on DFT's forces, with a negative curvature along its mode. DFT relaxations from its two sides gave the structures before and after it. Those could stop at 0.05 eV/Å, so either may be a shelf and no true minimum.", "top_above_the_reactants_eV": {"rev-vdW-DF2": 0.22, "r²SCAN+rVV10": 0.26, "optB88-vdW": 0.24, "RPBE": 0.22, "range": "0.04 eV, 17% of their mean size (0.04 eV without RPBE)"}, "reaction_energy_eV": {"rev-vdW-DF2": -0.06, "r²SCAN+rVV10": -0.02, "optB88-vdW": -0.06, "RPBE": -0.05, "range": "0.04 eV, of values near zero (0.04 eV without RPBE)", "signs": "too near zero to tell"}, "rates": {"about": "By transition-state theory, at kT/h over the highest in free energy of the top and the two sides, with no tunnelling, diffusion or count of equivalent paths. Where two fragments meet, a constant is per site, and is to be multiplied by both coverages. The adsorbate's atoms vibrate harmonically on a rigid slab, with imaginary modes and those under 50 cm⁻¹ raised to that, which understates the entropy of what is loosely bound.", "°C": [200, 300, 400], "forward": {"rev-vdW-DF2_zero_point_change_to_the_top_eV": -0.02, "rev-vdW-DF2_prefactor_over_the_top_at_300_°C_per_s": "4.7e+12", "log10_rate_constant_per_s": {"rev-vdW-DF2": [10.5, 10.9, 11.2], "r²SCAN+rVV10": [10.1, 10.5, 10.9], "optB88-vdW": [10.3, 10.7, 11.0], "RPBE": [10.5, 10.9, 11.2], "range": [0.4, 0.4, 0.3], "range_without_RPBE": [0.4, 0.4, 0.3]}}, "backward": {"rev-vdW-DF2_zero_point_change_to_the_top_eV": 0.0, "rev-vdW-DF2_prefactor_over_the_top_at_300_°C_per_s": "2.5e+12", "log10_rate_constant_per_s": {"rev-vdW-DF2": [9.4, 10.0, 10.3], "r²SCAN+rVV10": [9.4, 9.9, 10.3], "optB88-vdW": [9.2, 9.8, 10.2], "RPBE": [9.5, 10.0, 10.4], "range": [0.3, 0.2, 0.2], "range_without_RPBE": [0.2, 0.2, 0.1]}}}, "in_rev-vdW-DF2": {"apart": {"SiHCl2*": "Si to 3 Ni; H to 1 Ni; Cl to 1 Ni", "Cl*": "Cl to 2 Ni", "SiHCl*": "Si to 3 Ni and 1 Si; H to 1 Ni"}, "along_the_path": {"before": {"eV_against_the_top_on_the_structures_mesh": -0.21, "parting_Cl1–Si2_Å": 2.2, "bonded": "Cl to 1 Ni; Si to 3 Ni; H to 1 Ni"}, "top": {"eV_against_the_top_on_the_structures_mesh": 0.0, "parting_Cl1–Si2_Å": 2.51, "bonded": "Cl to 2 Ni; Si to 3 Ni; H to 1 Ni"}, "after": {"eV_against_the_top_on_the_structures_mesh": -0.12, "parting_Cl1–Si2_Å": 3.26, "bonded": "Cl to 2 Ni; Si to 3 Ni and 1 Si; H to 1 Ni"}}, "at_the_top": {"bonds_to_the_slab_Å": {"Cl1–Ni(s)": [2.27, 2.64], "Si2–Ni(s)": [2.19, 2.22, 2.47], "H3–Ni(s)": [1.6]}, "own_bonds_Å": {"Cl1–Si2": 2.51, "Si2–H3": 1.69, "Si2–Cl4": 2.06}, "bader_charge_e": -0.06, "bader_charges_e": {"Cl1": -0.51, "Si2": 1.61, "H3": -0.44, "Cl4": -0.72}, "work_function_eV": {"clean": 4.95, "with_it": 5.16}, "d_band_centre_of_the_bonded_atoms_when_clean_eV": -1.55, "largest_move_of_a_slab_atom_Å": 0.52, "wavenumbers_cm-1": "83i 52 85 94 152 199 248 318 495 542 1035 1572", "structure_Å": "Cl1 0.00 0.00 1.89; Si2 -2.37 -0.34 1.13; H3 -2.69 1.26 1.54; Cl4 -3.19 -1.34 2.73; Ni(s) 1.10 0.64 -0.43; Ni(s) -0.63 -1.22 0.07; Ni(s) -2.61 -0.67 -1.31; Ni(s) -3.24 1.35 0.04"}}, "run_times": ["a search for a fragment's poses with the learned potential PET-MAD (76 atoms): 260 s on 16 vCPUs (AMD EPYC).", "a search for a step's saddles with the learned potential PET-MAD (76 atoms): 571 s on 16 vCPUs (AMD EPYC).", "rev-vdW-DF2 search for a saddle and its ends in our DFT code, with the learned potential PET-MAD choosing the steps (76 atoms): 439 s on 16 vCPUs (AMD EPYC).", "rev-vdW-DF2 relaxation of a slab in our DFT code (72 atoms): 23 s on 16 vCPUs (AMD EPYC).", "rev-vdW-DF2 single point on a slab in our DFT code, with a search for lower electronic states, 3 runs (72 to 76 atoms): 21 to 286 s each on 16 vCPUs (AMD EPYC).", "r²SCAN+rVV10 single point on a slab in our DFT code, with a search for lower electronic states, 2 runs (72 to 76 atoms): 89 to 103 s each on 16 vCPUs (AMD EPYC).", "optB88-vdW single point on a slab in our DFT code, with a search for lower electronic states, 2 runs (72 to 76 atoms): 32 to 48 s each on 16 vCPUs (AMD EPYC).", "RPBE single point on a slab in our DFT code, with a search for lower electronic states, 2 runs (72 to 76 atoms): 26 s each on 16 vCPUs (AMD EPYC).", "searches for saddles and their ends with a learned potential, and not DFT (76 atoms): 22 s on one shared H100.", "rev-vdW-DF2 force constants of an adsorbate by finite differences in our DFT code (76 atoms): 264 s on 16 vCPUs (AMD EPYC)."]}